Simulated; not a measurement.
{"formula": "NiPt2Zn", "space_group": "P4/mmm", "property": "magnetic ground state among collinear orders", "method": {"name": "r²SCAN", "program": "dft", "known_error": "On metals of V to Ni other than oxides and halides in our tests, it told rightly whether a magnet has a net moment or is an antiferromagnet in 82 of 96, made strong magnets' net moments 14% too large on average, and gave moments to 13 of 22 that have no magnetic order. Its competing phases and elements may have used any of our builds. Put on one zero, their energies agreed within 0.13 meV per atom in nine of ten, but about one magnetic run in fifty ended in another state."}, "notes": ["The moments are spins alone, and a site's is that within a sphere whose radius is about 0.4 of its atom's shortest bond.", "The values with spin–orbit coupling rest on a further run, with no atom moved and the spins started along c. All the others leave it out.", "Moments that are too large can reverse the polarisation's sign, as they do in iron.", "In our tests r²SCAN made most magnetic metals' net moments too large, a few by over half. A weak moment can be several times too large, and even a large one may not be real."], "caution": "Some of these results are doubtful; see the notes after them.", "structure": {"cell": {"a": 3.922, "c": 3.544}, "sites": [["Ni", "1a", 0, 0, 0], ["Pt", "2e", 0, 0.5, 0.5], ["Zn", "1c", 0.5, 0.5, 0]], "relaxed_in": "r²SCAN", "starting_structure": "a calculated one from the Alexandria database"}, "values": {"magnetic_order": "ferromagnetic", "kind_of_order_is_decided_in_this_method": true, "net_moment_μB_per_formula_unit": 1.22, "magnetisation_T": 0.26, "site_moments_μB": {"Ni": 0.9, "Pt": 0.2}, "spin_polarisation_at_fermi_level_percent": -38, "with_spin_orbit": {"sizes_of_spin_moments_μB": {"Ni": 0.86, "Pt": 0.19}, "net_spin_moment_μB_per_formula_unit": 1.16}, "without_it_on_the_same_k_points": {"sizes_of_spin_moments_μB": {"Ni": 0.89, "Pt": 0.2}, "net_spin_moment_μB_per_formula_unit": 1.22}, "list_of_orders": [{"order": "parallel spins", "energy_meV_per_magnetic_atom": 0}, {"order": "spins opposed in half of the Ni–Ni pairs at 3.53 Å and none at 3.93 Å", "energy_meV_per_magnetic_atom": 11.9}, {"order": "spins opposed in all of the Ni–Ni pairs at 3.53 Å and none at 3.93 Å", "energy_meV_per_magnetic_atom": 29}, {"order": "spins opposed in half of the Ni–Ni pairs at 3.53 Å and all at 3.93 Å", "energy_meV_per_magnetic_atom": 29}]}, "ground_state": {"method": "r²SCAN", "program": "dft", "energy_above_hull_meV_per_atom": 18}, "notes_on_the_results": {"notes": ["By their coarse meshes of k-points, the list's energies can be several meV off.", "The polarisation is averaged over about 0.1 eV, and is negative since it favours the minority spin.", "Another structure of this formula, one from Alexandria in space group Cmmm, lies 12 meV per atom below the crystal.", "This is the lowest state found from 11 collinear starts. The list's distances and energies, per Ni, are from rougher runs with fewer k-points, on the structure relaxed from parallel spins. With the two compared states relaxed and with the full k-points, the best other state lies 5.8 meV per Ni higher. The best other state turns over less often than the simplest orders do, as with two layers up and two down, or unevenly, as with one spin in four. Against parallel spins, the lowest of the simplest lies at +27 meV per Ni with the full k-points. The list leaves out further states, from +31 up."]}}